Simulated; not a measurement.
{"formula": "Pd2B", "space_group": "Pnnm", "property": "pair of antisites", "of": {"defect": "B and Pd on each other's sites", "charge": 0}, "method": {"name": "r²SCAN supercell, relaxed in a fixed cell", "program": "dft", "known_error": "It wasn't checked against measurement; in seven tests a larger cell changed it by up to 0.34 eV, and may change it by more where the two atoms aren't neighbours or leave their sites."}, "notes": ["Two nearby atoms of unlike elements, from among B and Pd, were exchanged in a supercell of 48 atoms that repeats every 9.4 Å, and all atoms were relaxed in the fixed cell."], "values": {"energy_to_exchange_two_nearby_atoms_eV": 5.46}, "structure": {"cell": {"a": 4.701, "b": 5.147, "c": 3.145}, "sites": [["Pd", "4g", 0.2547, 0.3437, 0], ["B", "2a", 0, 0, 0]], "relaxed_in": "r²SCAN", "starting_structure": "a measured one from the Crystallography Open Database"}, "ground_state": {"method": "r²SCAN", "program": "dft", "energy_above_hull_meV_per_atom": 0, "magnetic_order": "none"}, "notes_on_the_results": {"notes": ["The cheapest pair that stays exchanged is B–Pd (3.93 Å), whose exchange takes 5.46 eV.", "The mean distance to the atoms that were nearest to each site goes from 2.12 to 2.59 Å with Pd on B's site (6 Pd, which end at 2.47 to 2.76 Å) and from 2.12 to 1.77 Å with B on Pd's site (3 B). The distances that shorten by 0.4 Å or more, to under 3.6 Å, are 2 Pd–Pd from 3.15 to 2.64 Å, 1 B–Pd from 3.93 to 2.21 Å, 1 B–B from 2.14 to 1.72 Å, 1 B–Pd from 2.81 to 2.30 Å, 1 Pd–Pd from 3.58 to 2.95 Å, 2 Pd–Pd from 4.27 to 3.36 Å and 13 more, which may include new bonds. Besides, 2 B and 3 Pd move by 0.8 to 0.9 Å.", "A learned potential (PET-OMat) gave DFT its first guess, and looked for other minima only for other pairs. B–Pd (2.14 Å), B–Pd (2.11 Å), B–Pd (3.58 Å), B–Pd (3.96 Å) and B–Pd (3.80 Å) don't count, since on relaxing one of the two atoms goes back to its own site, or to another site of its element, or a like atom takes the site that it left."]}, "run_times": {"this_property": ["The learned potential PET-OMat, relaxations of a supercell with an antisite pair, 2 runs (48 atoms): 25 s (2 defect positions) and 83 s (4 defect positions) on 16 vCPUs (AMD EPYC).", "r²SCAN relaxation in a fixed cell, 7 runs (48 atoms, 3×3×3 k-mesh): from 39 s (5 steps) to 2.0 min (14 steps) on 16 vCPUs (AMD EPYC), summing to 7.9 min.", "r²SCAN single point, 13 runs (48 atoms): from 45 s (3×3×3 k-mesh, spin-polarised) to 2.5 min (6×6×6 k-mesh) on 16 vCPUs, summing to 16 min.", "r²SCAN single point, 2 runs (6 atoms): 5 s (216 k-points) and 13 s (1,728 k-points) on 4 vCPUs (AMD EPYC).", "Together these used 6.8 vCPU-hours.", "Its runs, timed or not, include those on the perfect crystal."]}}